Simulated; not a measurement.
{"material": "amorphous C₆₄B₁₈Si₁₈ at 2.051 g/cm³", "family": "covalent amorphous films", "design": {"base": "C", "second": "Si", "second_percent": 18, "third": "B", "third_percent": 18, "fourth": null, "fourth_percent": 0, "packing": 72}, "nominal_atomic_percent": {"B": 18.0, "C": 64.0, "Si": 18.0}, "method": "Learned potentials (NEPs) cooled 6 melts of about 100 atoms (starting temperature 3300 to 3800 K) at 7.8 to 120 K/ps, at the design's density. Of several coolings of each, the amorphous one of lowest energy was annealed by the learned potential PET-MAD. The amorphous ones were 5 from NEP89. r²SCAN+rVV10 then relaxed each glass's atoms at 0 K. Springs hindered gas molecules from forming while it was hot, and where there is Si they also hinder any O from bonding to C or H. The density is an input. So fast a quench leaves far more dangling bonds than a real film has, and the composition may really crystallise or unmix. VASP then calculated the cells in r²SCAN+rVV10 at one k-point, without spin. A learned potential proposes how the ions follow a strain or a field, and directions in which it slides are pinned. That can leave one cell's modulus a fifth too high. The moduli are Voigt's averages, an upper bound. Neighbours are counted within 0.4 Å of the sum of their covalent radii but not across four-membered rings, and their means are over the atoms other than hydrogen. The mean bond length averages each kind of bond's median, and leaves out bonds to hydrogen. The formation energy is from the elements' crystals and molecules, with no correction. The electrons' responses are plain r²SCAN's. The spectrum is of independent electrons on a finer mesh, with the empty bands raised by HSE06's shift. The index is at 633 nm, from ε∞ in a finite field, with that spectrum's dispersion.", "check_against_measurements": {"summary": "Against measurements on deposited films, at their measured densities, this method's mean error, and its root-mean-square error in a change, were: Young's modulus 15% high and 31% (9 cases, and 4 with no value); index 31% high and 76% (10 cases, and 7 with no value); dielectric constant κ 4% low and 23% (13 cases, and 1 with no value). Over amorphous materials of all sorts, they were 1% high and 2% for 50 bond lengths, and 1% high and 13% for 53 coordination numbers. The index did no better than predicting no change. No formation energy or thermal conductivity was compared.", "properties": {"Young's modulus": {"bar": "missed, with an error in a change of 31%, against a bar of 22% and 143% for predicting no change", "least_change_taken_as_resolved": "37%"}, "dielectric constant κ": {"bar": "missed, with an error in a change of 23%, against a bar of 15% and 40% for predicting no change", "least_change_taken_as_resolved": "27%"}, "mean bond length": {"bar": "missed, with an error in a change of 2.7% among films, against a bar of 2% and 22% for predicting no change", "least_change_taken_as_resolved": "4%"}, "mean coordination number": {"bar": "missed, with an error in a change of 13% (15% among films), against a bar of 10% and 69% for predicting no change", "least_change_taken_as_resolved": "17%"}}, "failed": {"refractive index": "an error in a change of 76%, against a bar of 3.5% and 18% for predicting no change"}}, "caution": "Some of these results are doubtful; see the notes after them.", "density_g_per_cm3": {"mean": 2.051, "standard_error": 0.0, "cells": 5}, "youngs_modulus_gpa": {"mean": 168.763, "standard_error": 6.671, "cells": 5}, "mean_coordination": {"mean": 3.352, "standard_error": 0.033, "cells": 5}, "mean_bond_length_angstrom": {"mean": 1.686, "standard_error": 0.004, "cells": 5}, "formation_energy_ev_per_atom": {"mean": 0.472, "standard_error": 0.019, "cells": 5}, "pressure_gpa": {"mean": -4.054, "standard_error": 1.37, "cells": 5}, "neighbours": {"B": {"B": {"number": 0.111, "median_distance_angstrom": 1.755}, "C": {"number": 2.733, "median_distance_angstrom": 1.573}, "Si": {"number": 0.3, "median_distance_angstrom": 2.088}}, "C": {"B": {"number": 0.769, "median_distance_angstrom": 1.573}, "C": {"number": 1.775, "median_distance_angstrom": 1.441}, "Si": {"number": 0.709, "median_distance_angstrom": 1.906}}, "Si": {"B": {"number": 0.3, "median_distance_angstrom": 2.088}, "C": {"number": 2.522, "median_distance_angstrom": 1.906}, "Si": {"number": 1.089, "median_distance_angstrom": 2.42}}}, "notes_on_the_results": {"remarks": ["1 of the 6 melts ended with crystallites or stacked layers, and is left out.", "Cell 2 gave no response to a field. Its gap in r²SCAN is under 0.25 eV, which is too narrow for a finite field.", "Cell 4 gave no response to a field. The electrons didn't reach self-consistency.", "HSE06's highest filled and lowest empty levels at Γ, which may be a defect's, lie 0.52, 0.43, 0.67 eV apart in the cells. It puts the six levels on each side of the gap 0.44 eV further apart, on average, than r²SCAN does."]}, "run_times": ["melt and quenches on learned NEPs in LAMMPS, and an anneal on PET-MAD-S 1.6, 6 runs (100 atoms): 2,706 to 5,186 s each on 4 vCPUs (AMD EPYC, Intel Xeon).", "r²SCAN+rVV10 relaxation in VASP, 5 runs (100 atoms): 382 to 1,026 s each on 16 vCPUs (AMD EPYC).", "r²SCAN response to a field in VASP, with no result, 2 runs: 48 to 3,192 s each on 16 vCPUs (AMD EPYC).", "r²SCAN+rVV10 elastic constants in VASP, 5 runs (100 atoms): 574 to 1,382 s each on 16 vCPUs (AMD EPYC, Intel Xeon).", "HSE06 levels in VASP, 3 runs (100 atoms): 76 to 89 s each on 16 vCPUs (AMD EPYC).", "r²SCAN optical spectrum in VASP, 3 runs (100 atoms): 255 to 426 s each on 16 vCPUs (AMD EPYC).", "r²SCAN response to a field in VASP (100 atoms): 1,974 s on 16 vCPUs (AMD EPYC).", "a step, with no result: 3,639 s on 16 vCPUs (AMD EPYC).", "r²SCAN+rVV10 force constants in VASP (100 atoms): 556 s on 16 vCPUs (AMD EPYC)."]}